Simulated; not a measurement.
{"formula": "BaV2TeO8", "space_group": "P2_1/c", "property": "point defect", "of": {"defect": "Te on V's site", "site": ["V", "4e", 0.494, 0.1595, 0.4124]}, "method": {"name": "HSE06 supercell at one k-point, with the atoms held where r²SCAN left them after a search in PBEsol, and corrected for its size", "program": "VASP 6.6.1, with our DFT code for the band gap and the permittivities, and pydefect 0.10.1 for the correction"}, "notes": ["Charges from +1 to −1 were calculated, in a supercell of 96 atoms whose images lie 11.2 Å apart. There, at one mean-value k-point, away from Γ, VASP relaxed twelve defect structures with PBEsol, and then, with r²SCAN, the best at each charge that the defect held. A relaxation stops, often at its first step in the second functional, once it is predicted to gain under 4 meV more in the first or 8 meV in the second, and that gain is counted. One that runs out of steps may have up to 50 meV left. The size correction (after Kumagai and Oba) uses a static permittivity of 8 to 21 by axis. Of two sites it is on the one that is lowest at a charge of +1, by 0.54 eV in PBEsol. Its other charges were started only there, and on another site its levels may differ.", "VASP then ran HSE06 on three of the defect's structures and on the perfect cell, with the atoms held. Those are the states that were stable in r²SCAN or might become so, and the hybrid hasn't tested any other charge. The valence-band top is the perfect cell's highest level, moved by r²SCAN's step from its k-point to the true top, and the gap of 3.9 eV is HSE06's by our DFT code. These values leave out spin–orbit coupling, which hardly changes the ground state's gap.", "Only the nearest neighbours are listed, so longer bonds may be left out.", "In such a compound of V, HSE06's gap may be too wide as well as too narrow, and the levels' depths err with it.", "The remaining notes are on the crystal's structure and ground state.", "In our tests on thirteen oxides of pentavalent V, the gap in r²SCAN was from 13% narrower than the measured one to 30% wider, and more often wider."], "caution": "Some of these results are doubtful; see the notes after them.", "structure": {"cell": {"a": 9.675, "b": 5.625, "c": 14.302, "beta": 111.8}, "sites": [["Ba", "4e", 0.2533, 0.1867, 0.161], ["V", "4e", 0.0185, 0.1508, 0.3649], ["V", "4e", 0.494, 0.1595, 0.4124], ["Te", "4e", 0.2161, 0.6666, 0.4079], ["O", "4e", 0.0674, 0.1277, 0.2662], ["O", "4e", 0.0749, 0.6202, 0.937], ["O", "4e", 0.1043, 0.0994, 0.941], ["O", "4e", 0.1638, 0.6712, 0.1733], ["O", "4e", 0.3457, 0.6126, 0.5439], ["O", "4e", 0.3626, 0.1372, 0.8595], ["O", "4e", 0.3737, 0.543, 0.9543], ["O", "4e", 0.487, -0.0103, 0.6807]], "relaxed_in": "r²SCAN", "starting_structure": "a measured one from the Crystallography Open Database"}, "values": {"host_band_gap_eV": 3.88, "stable_charges": null, "transition_levels": [{"charges": "+1/-1", "above_valence_band_eV": null, "below_conduction_band_eV": null}]}, "ground_state": {"method": "r²SCAN", "program": "our DFT code", "energy_above_hull_meV_per_atom": 3, "magnetic_order": "none"}, "notes_on_the_results": {"notes": ["The study in r²SCAN has these doubts. At a charge of −1, but for the move of the conduction-band bottom to HSE06's, electrons are bound hardly more deeply than in the perfect crystal, if at all, and may lie on the host. So that charge isn't counted. Whether a charge more negative than +1 is stable isn't known, since that turns on an energy that this method can't give. The hybrid ran only on its structures, so a level beside a charge of −1 isn't settled here either.", "As the Fermi level rises through the gap, the defect's charge seems to go from +1 to −1. (+1/−1) isn't settled, and came out 2.31 eV above the valence-band top and 1.57 eV below the conduction-band bottom. It takes more than one electron at once (negative U), and there the charge 0 lies 0.32 eV higher.", "Counting from the valence-band top, the study from r²SCAN's energies, in the same gap, has (+1/−1) at 2.21 eV. Not all of that study's levels are settled.", "At a charge of +1, it has 5 O at 1.80 to 1.94 Å, where V had 5 O at 1.64 to 1.97 Å. At a charge of −1, it has 4 O at 1.84 to 2.15 Å, where V had 5 O at 1.64 to 1.97 Å (of which 1 O is now 2.25 Å away), and lies 0.6 Å off the site.", "At a charge of −1, HSE06 leaves a force of 0.8 eV/Å, net of any in the perfect cell, on an atom, so that state might gain up to some tenths of an eV by relaxing."], "on_the_method": {"known_error": "This sort of defect wasn't checked systematically, but donors' levels deeper than 0.1 eV were 0.3 eV from measured ones on average, and anion vacancies' 0.5 eV."}}, "run_times": {"this_property": ["Our DFT code, r²SCAN single point (48 atoms, 12 k-points): 24 s on 4 vCPUs (AMD EPYC).", "Our DFT code, HSE06 single point with band energies (48 atoms, 12 k-points, bands at 1 k-point): 4.2 min on 32 vCPUs (AMD EPYC).", "Our DFT code, r²SCAN single point with band energies (48 atoms, 30 k-points, bands at 4 k-points): 15 s on 16 vCPUs (AMD EPYC).", "Our DFT code, r²SCAN DFPT Γ-point phonons, permittivity and Born charges with their ground state (48 atoms, 24 k-points, further k-points of its own for the field's response): 4.9 min on 16 vCPUs (AMD EPYC).", "pydefect, finite-size charge corrections, 13 runs: 2 to 3 s each on 4 vCPUs, summing to 31 s.", "Its runs, timed or not, include those on the perfect crystal, and the semilocal search for the defect's structures."]}}